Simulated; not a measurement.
{"formula": "AgBiIn4S8", "space_group": "R3m", "property": "band gap", "method": {"name": "HSE06, without phonons or spin–orbit coupling, but for the values that name the coupling", "program": "dft", "known_error": "In our tests on 80 compounds of Cu or Ag, HSE06 missed the measured gap by 0.35 eV on average, and was usually too narrow."}, "notes": ["HSE06's band edges were sought on its k-mesh, at points where the ground state's bands lie at or near their edges, and where its own levels pointed to a narrower gap. So a place that symmetry doesn't fix is usually taken from those bands, and is only rough.", "The change that spin–orbit coupling makes to the gap is from HSE06 made self-consistent with it.", "Coordinates of k are in the reciprocal axes of the conventional cell."], "values": {"band_gap_eV": 0.69, "gap_type": "indirect", "valence_top_at": "near k = (0.05, 0.37, 1.32)", "conduction_bottom_at": "Γ", "least_direct_gap_eV": 1.07, "least_direct_gap_at": "Γ", "band_gap_with_spin_orbit_eV": 0.65, "least_direct_gap_with_spin_orbit_eV": 1.08}, "structure": {"cell": {"a": 7.782, "c": 19.203}, "sites": [["Ag", "3a", 0, 0, 0], ["Bi", "3a", 0, 0, 0.3663], ["In", "3a", 0, 0, 0.7494], ["In", "9b", 0.1595, 0.8405, 0.2069], ["S", "3a", 0, 0, 0.1308], ["S", "3a", 0, 0, 0.6152], ["S", "9b", 0.1611, 0.8389, 0.4648], ["S", "9b", 0.1732, 0.8268, 0.9487]], "relaxed_in": "r²SCAN", "starting_structure": "a calculated one from the Alexandria database"}, "ground_state": {"method": "r²SCAN", "program": "dft", "energy_above_hull_meV_per_atom": 22, "band_gap_eV": 0.36, "band_gap_with_spin_orbit_eV": 0.33, "magnetic_order": "none"}, "notes_on_the_results": {"notes": ["The coupling changes the ground state's gap, and its direct gaps on average, by so little that the bands are taken not to be inverted by it."]}, "run_times": {"this_property": ["HSE06 single point with band energies, 2 runs (14 atoms): 54 s (3×3×3 k-mesh, bands at 5 k-points) and 67 s (4×4×4 k-mesh, bands at 2 k-points) on 16 vCPUs (AMD EPYC).", "HSE06 single point, 2 runs (14 atoms): 33 s (3×3×3 k-mesh) and 68 s (4×4×4 k-mesh) on 16 vCPUs (AMD EPYC).", "HSE06+SOC single point with band energies (14 atoms, 3×3×3 k-mesh, bands at 2 k-points): 2.6 min on 32 vCPUs (AMD EPYC).", "Together these used 2.4 vCPU-hours."]}}